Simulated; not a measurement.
{"formula": "TmSb", "space_group": "Fm-3m", "property": "Seebeck coefficient against doping and temperature", "of": {"carriers": "electrons"}, "method": {"name": "Boltzmann equation at a constant relaxation time, on HSE06's bands without spin–orbit coupling, as our own script fitted them to its levels and r²SCAN's", "program": "Our DFT code and BoltzTraP2 26.3.1", "known_error": "In our tests on five undoped semimetals at 300 K, it had the wrong sign in two, and missed the measured coefficients by 8 to 79 μV/K, while it gave another, Fe₂VAl, a false gap of about 1 eV. In later tests with our DFT code on ScAs and WSi₂, whose bands overlap by over 1 eV, it had the right signs, and missed their small coefficients by up to 7 μV/K. Our only test on a doped crystal whose bands overlap by over 0.1 eV in r²SCAN was Cu₃SbSe₄, which is really a semiconductor, and there it missed measured coefficients by up to 370 μV/K. Those tests were with spin–orbit coupling."}, "notes": ["Each mass is that of one parabolic band with as many electrons and the same conductivity or Seebeck coefficient. Those are of the electrons alone, and count the undoped crystal's own among them.", "While one sign of carrier conducts, the coefficient depends on how the relaxation time changes with energy, and not on its length. The second set of values has scattering in proportion to the density of states, which in doped crystals missed measurements by more, nearly always falling short, and sometimes had the wrong sign. Among undoped semimetals it had the measured sign in CoSi, NbP, NbAs, TaAs and ScAs, but on r²SCAN's bands not in Fe₂VAl.", "Doping only moves the Fermi level in the static crystal's bands, which is crude at 10²¹ per cm³. Phonon drag and polarons are left out, and whether the crystal can be so doped or so heated isn't calculated.", "The remaining notes are on the crystal's structure and ground state.", "Tm is calculated as trivalent, with its 4f electrons held in the core, so their moment and levels are left out. Its PAW file is pslibrary's, regenerated with an added f projector that was set by agreement with VASP.", "The ground state's values with spin–orbit coupling are our DFT code's without it, plus the changes that VASP finds in r²SCAN, since our DFT code can't add it with our PAW files that hold 4f electrons in the core."], "caution": "Some of these results are doubtful; see the notes after them.", "structure": {"cell": {"a": 6.083}, "sites": [["Tm", "4a", 0, 0, 0], ["Sb", "4b", 0.5, 0.5, 0.5]], "relaxed_in": "r²SCAN+rVV10", "starting_structure": "a measured one from the Crystallography Open Database"}, "values": {"net_doping_per_cm3": [1e+18, 1e+19, 1e+20, 1e+21], "seebeck_coefficient_microvolt_per_K": {"300 K": [-5, -5, -5, -8], "600 K": [-9, -10, -11, -16], "900 K": [-13, -13, -15, -24]}, "seebeck_coefficient_with_scattering_by_density_of_states_microvolt_per_K": {"300 K": [-2, -2, -2, -2], "600 K": [-3, -3, -3, -4], "900 K": [-4, -4, -4, -6]}, "conductivity_over_relaxation_time_1e18_per_ohm_m_s": {"300 K": [120, 120, 120, 150], "600 K": [120, 120, 120, 150], "900 K": [120, 120, 120, 150]}, "undoped_seebeck_coefficient_microvolt_per_K": {"300 K": -5, "600 K": -9, "900 K": -13}, "undoped_seebeck_coefficient_with_scattering_by_density_of_states_microvolt_per_K": {"300 K": -2, "600 K": -3, "900 K": -4}, "undoped_conductivity_over_relaxation_time_1e18_per_ohm_m_s": {"300 K": 120, "600 K": 120, "900 K": 120}, "undoped_carriers_of_each_sign_per_cm3": {"300 K": 4.3e+20, "600 K": 4.4e+20, "900 K": 4.6e+20}, "fermi_level_above_the_conduction_band_bottom_eV": {"300 K": [0.4, 0.4, 0.43, 0.67], "600 K": [0.4, 0.4, 0.43, 0.67], "900 K": [0.4, 0.4, 0.42, 0.66]}, "conductivity_mass_in_electron_masses": {"300 K": [0.2, 0.2, 0.21, 0.26], "600 K": [0.21, 0.21, 0.21, 0.26], "900 K": [0.21, 0.21, 0.22, 0.26]}, "seebeck_mass_in_electron_masses": {"300 K": [0.48, 0.48, 0.49, 0.57], "600 K": [0.49, 0.49, 0.5, 0.58], "900 K": [0.5, 0.51, 0.51, 0.58]}, "highest_power_factor_over_relaxation_time_1e10_W_per_m_K2_s": {"300 K": 1.0, "600 K": 4.1, "900 K": 9.0}, "doping_at_that_power_factor_per_cm3": {"300 K": 1e+21, "600 K": 1e+21, "900 K": 1e+21}, "seebeck_coefficient_at_that_power_factor_microvolt_per_K": {"300 K": -8, "600 K": -16, "900 K": -24}, "overlap_of_these_bands_eV": 1.04}, "ground_state": {"method": "r²SCAN+rVV10", "program": "our DFT code", "energy_above_hull_meV_per_atom": 0, "magnetic_order_without_4f_moments": "none"}, "notes_on_the_results": {"notes": ["The bands are r²SCAN's, corrected by a fit to HSE06's own levels at 58 k-points. Near the edges the fit misses a point that is left out of it by about 1 meV, on average.", "The bands have an overlap of 1.04 eV, against an overlap of 1.04 eV in r²SCAN. A narrow gap or an overlap can change much with the method, and these results with it. The 4f electrons of Tm are held in the core. That leaves out their moments, which would scatter the carriers, and their levels, which may lie in the gap and trap them.", "Within 0.3 eV of their bottom, the conduction bands have minima at X (3 valleys). Valleys with a barrier of under 15 meV between them count as one.", "These bands leave out spin–orbit coupling, which our DFT code can't give with the PAW files that we made to hold 4f in the core. It would change the coefficient wherever it splits or moves a band's edge. In VASP's r²SCAN, the bands have an overlap of 1.34 eV with it, and an overlap of 1.04 eV without.", "BoltzTraP2 interpolated the bands from 579 k-points that symmetry leaves distinct, and misses further points in and around the overlap by about 2 meV.", "If the real crystal has a gap, even HSE06 may leave it too narrow or closed, since the structure was relaxed without one, which can move the bonds that set it.", "The undoped crystal's own electrons and holes change the coefficient by 10 μV/K or more up to 10²⁰ per cm³ at 300 K, up to 10²¹ at 600 K and up to 10²¹ at 900 K, and the second set's often at heavier doping and lower temperature too. Those values hang on the overlap, and on giving electrons and holes the same relaxation time.", "The undoped values hang on the overlap, and the coefficient above all on the assumption that electrons and holes have the same relaxation time.", "The highest power factor is sought among the dopings of 10¹⁷ to 10²¹ per cm³ that give the coefficient the carriers' own sign, and leave the Fermi level within 0.5 eV of the overlap. At 300, 600 and 900 K it is still rising at one of those limits. At 300, 600 and 900 K its coefficient is under 100 μV/K in size, so the carriers' own conduction of heat would leave a poor thermoelectric."]}, "run_times": {"this_property": ["Our DFT code, r²SCAN single point, 2 runs (2 atoms): 4 s (6×6×6 k-mesh) and 6 s (16×16×16 k-mesh) on 4 vCPUs (AMD EPYC).", "Our DFT code, r²SCAN single point with band energies, 7 runs (2 atoms): from 6 s (9×9×9 k-mesh, bands at 132 k-points) to 8 s (1,024 k-points, bands at 240 k-points) on 4 vCPUs, summing to 45 s.", "Gaussian-process model of a hybrid's correction to the bands, 3 runs: 2 s each on 4 vCPUs (AMD EPYC), summing to 6 s.", "Our DFT code, HSE06 single point with band energies, 2 runs (2 atoms, 5×5×5 k-mesh, light settings): 40 s (bands at 20 k-points) and 68 s (bands at 28 k-points) on 16 vCPUs (AMD EPYC).", "BoltzTraP2, band interpolation and Boltzmann transport (2 atoms, 6 bands, 579 irreducible k-points): 35 s on 4 vCPUs (AMD EPYC).", "BoltzTraP2, band interpolation and search for valleys (2 atoms, 6 bands, 579 irreducible k-points): 38 s on 4 vCPUs (AMD EPYC).", "Together these used 38 vCPU-minutes."]}}